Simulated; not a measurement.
{"formula": "UP2O7", "space_group": "P1", "property": "effective masses", "method": {"name": "r²SCAN+U without spin–orbit coupling or phonons, as the bare bands' conductivity masses, averaged over each edge's carriers at 300 K", "program": "The DFT code and BoltzTraP2 26.3.1"}, "notes": ["A carrier's mass is the harmonic mean over directions.", "The distance to the next band is the least at one k-point, among the states within 0.1 eV of the edge.", "A density-of-states mass is that of one band with both spins which would hold as many carriers.", "The moments are held in their order, which a real crystal may have lost at 300 K. Another order, even of nearly the same energy, can halve or double a heavy mass.", "Values are capped at 50 mₑ. A heavier mass is only rough, and the interpolation's noise can make it far too light.", "These masses can depend strongly on the U, and with the same U two codes differed by a quarter in one of our tests. Real carriers in such a crystal may hop as small polarons, which are left out.", "In reality an actinide's 5f bands are much changed by spin–orbit coupling and by correlation, which are left out, so the figures for any edge that is made of them are only a rough guide.", "Coordinates of k are in the reciprocal axes of the conventional cell.", "The remaining notes are on the crystal's structure and ground state.", "The ground state's moments on uranium are the spins alone, without the orbital moments that spin–orbit coupling brings. The real moments on uranium, and their order, may be quite different, or they may vanish.", "In our tests on UO₂, CeO₂ and CeF₃, the gap in r²SCAN+U was about 1 to 3 eV too narrow (against the measured gaps in Chen and Kaltsoyannis, J. Phys. Chem. C 126, 11426, 2022; Lukens et al., Chemical Science, 2023; and Itoh et al., Journal of Luminescence, 2009).", "With spin–orbit coupling a gap in r²SCAN+U is usually too narrow, so it needn't be nearer the real one than the gap without.", "r²SCAN+U can choose the wrong magnetic order, or give one to a crystal that really has none."], "caution": "Some of these results are doubtful; see the notes after them.", "values": {"electron_mass_mₑ": "over 50", "electron_masses_by_direction_mₑ": {"at 38° from the normal to the ac plane": 35, "at 51° from c": 46, "at 33° from the normal to the bc plane": "over 50"}, "electron_density_of_states_mass_mₑ": 11, "effective_density_of_conduction_states_at_300_K_per_cm3": 9.1e+20, "conduction_bottom_at": "Γ", "distance_to_the_next_conduction_band_of_its_spin_eV": 0.0, "distance_to_the_conduction_bottom_of_the_other_spin_eV": 0.06, "hole_mass_mₑ": "over 50", "hole_masses_by_direction_mₑ": {"at 34° from c": "over 50", "at 37° from the normal to the ac plane": "over 50", "at 51° from the normal to the bc plane": "over 50"}, "hole_density_of_states_mass_mₑ": 13, "effective_density_of_valence_states_at_300_K_per_cm3": 1.1e+21, "valence_top_at": "zone-boundary point k = (−0.5, 0.5, 0.5)", "distance_to_the_next_valence_band_of_its_spin_eV": 0.07, "distance_to_the_valence_top_of_the_other_spin_eV": 0.09}, "structure": {"cell": {"a": 8.588, "b": 8.779, "c": 8.838, "alpha": 89.68, "beta": 90.41, "gamma": 90}, "sites": [["U", "1a", 0, 0, 0], ["U", "1a", 0.0174, 0.489, 0.4988], ["U", "1a", 0.5172, 0.5004, 1.0437], ["U", "1a", 0.5002, 0.986, 0.5434], ["P", "1a", 0.1068, 0.6001, 0.1043], ["P", "1a", 0.1022, 0.087, 0.4034], ["P", "1a", 0.4141, 0.5832, 0.6391], ["P", "1a", 0.4096, 0.1012, 0.9374], ["P", "1a", 0.6049, 0.9005, 0.1413], ["P", "1a", 0.6078, 0.3863, 0.4373], ["P", "1a", 0.912, 0.4013, 0.9014], ["P", "1a", 0.911, 0.8881, 0.6061], ["O", "1a", 0.0595, 0.4675, 0.99], ["O", "1a", 0.0358, 0.5627, 0.2565], ["O", "1a", 0.0806, 0.0449, 0.2383], ["O", "1a", 0.0466, 0.7501, 0.0413], ["O", "1a", 0.0952, 0.2574, 0.4273], ["O", "1a", 0.2336, 0.0947, 0.9356], ["O", "1a", 0.268, 0.5075, 0.5787], ["O", "1a", 0.2827, 0.592, 0.1088], ["O", "1a", 0.2478, 0.0182, 0.4735], ["O", "1a", 0.4196, 0.7508, 0.5978], ["O", "1a", 0.4716, 0.2516, 0.9963], ["O", "1a", 0.4379, 0.5562, 0.8073], ["O", "1a", 0.4778, 0.0606, 0.7851], ["O", "1a", 0.4575, -0.03, 0.0544], ["O", "1a", 0.5627, 0.5093, 0.5614], ["O", "1a", 0.6013, 0.7314, 0.1085], ["O", "1a", 0.5305, 0.4307, 0.2889], ["O", "1a", 0.5537, 0.2319, 0.4935], ["O", "1a", 0.5778, 0.933, 0.3072], ["O", "1a", 0.735, 0.894, 0.6126], ["O", "1a", 0.7658, 0.4741, 0.9633], ["O", "1a", 0.7513, 0.975, 0.0812], ["O", "1a", 0.7833, 0.3986, 0.4293], ["O", "1a", 0.9385, 0.4394, 0.736], ["O", "1a", 0.9157, 0.2312, 0.9307], ["O", "1a", 0.9846, 0.929, 0.7568], ["O", "1a", 0.972, 0.7383, 0.5457], ["O", "1a", 0.9534, 0.0198, 0.4881]], "relaxed_in": "r²SCAN+U (U = 1 eV on uranium)", "starting_structure": "a calculated one from the Materials Project"}, "ground_state": {"method": "r²SCAN+U", "program": "dft", "energy_above_hull_meV_per_atom": 11, "magnetic_order": "ferrimagnetic", "kind_of_order_is_decided_in_this_method": false}, "notes_on_the_results": {"notes": ["Electrons, whose edge lies at Γ: 35.3 mₑ at 38° from the normal to the ac plane, 45.9 at 51° from c and 110 at 33° from the normal to the bc plane, with a harmonic mean of 51. Their density-of-states mass, that of one band with both spins which would hold as many carriers as all their valleys do, is 10.9 mₑ. At the edge's own wavevector, the next band of its spin lies 0.07 eV higher. Among the states within 0.1 eV of the edge, that vertical distance falls to zero. The other spin's edge lies about 0.06 eV higher.", "The valence band comes within 0.02 eV of its top at Γ too.", "Holes, whose edge lies at the zone-boundary point k = (−0.5, 0.5, 0.5): 84 mₑ at 34° from c, 310 at 37° from the normal to the ac plane and 1200 at 51° from the normal to the bc plane, with a harmonic mean of 190. Their band comes within 0.02 eV of that edge at Γ, where the gap counts as direct. Their density-of-states mass, that of one band with both spins which would hold as many carriers as all their valleys do, is 12.8 mₑ. At the edge's own wavevector, the next band of its spin lies 0.10 eV lower. Among the states within 0.1 eV of the edge, that vertical distance falls to about 0.07 eV. The other spin's edge lies about 0.09 eV lower.", "The gap of these bands, 1.98 eV, is well under HSE06's, 3.45, so their edges may be other states than the real ones, or have other shapes.", "The remaining notes are on the crystal's structure and ground state.", "The crystal's relaxation moved far from the starting structure.", "The crystal lies 11 meV per atom above another structure of this formula, one from the Materials Project in space group Pna2_1.", "The magnetic order is undecided, since the lowest states are too close to rank with confidence.", "The ground state's band edges weren't searched for again with spin–orbit coupling, so its gap with that may be too wide."], "on_the_method": {"known_error": "We have no test on magnets or on bands as narrow as its electrons' and holes', whose masses depend strongly on the functional and the U, and whose real carriers often hop as small polarons."}}, "run_times": {"this_property": ["r²SCAN+U single point with band energies, 4 runs (40 atoms, 96 k-points, spin-polarised): from 7.8 min (bands at 46 k-points) to 30 min (bands at 320 k-points) on 16 vCPUs, summing to 79 min.", "BoltzTraP2, band interpolation and Boltzmann transport (40 atoms, 17 bands, 73 irreducible k-points): 6 s on 4 vCPUs (AMD EPYC).", "Together these used 21 vCPU-hours."]}}